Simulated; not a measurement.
{"formula": "Ba2PdAl2", "space_group": "R-3m", "property": "plasma frequency and Fermi velocity", "method": {"name": "r²SCAN", "program": "The DFT code and BoltzTraP2 26.3.1", "known_error": "In our tests on 28 metals, its plasma frequencies missed the measured ones by 13% in the median and were mostly too high, most of all in the magnets Fe and FeSn, at 1.7 and 2.6 times the measured."}, "notes": ["BoltzTraP2 interpolated the bands from 512 irreducible k-points. The sums over the Fermi surface are at 300 K, without spin–orbit coupling. The plasma frequency is Drude's, unscreened. All electrons are taken to have one mean free path λ, which isn't calculated. Correlations that make electrons heavier are left out.", "These are the figures of the magnetic order that is given, and can change much with that order."], "caution": "The crystal's structure or ground state is in some doubt; see the notes after the results.", "structure": {"cell": {"a": 4.359, "c": 30.57}, "sites": [["Ba", "6c", 0, 0, 0.4307], ["Pd", "3a", 0, 0, 0], ["Al", "6c", 0, 0, 0.3151]], "relaxed_in": "r²SCAN", "starting_structure": "a calculated one from the Alexandria database"}, "values": {"plasma_frequency_eV": 3.05, "rms_fermi_velocity_1e5_m_per_s": 4.38, "resistivity_times_mean_free_path_1e-16_ohm_m2": 27.2, "lowest_plasma_frequency_eV": 1.79, "highest_plasma_frequency_eV": 3.52, "resistivity_times_mean_free_path_along_best_axis_1e-16_ohm_m2": 22.2, "resistivity_times_mean_free_path_along_worst_axis_1e-16_ohm_m2": 50.4}, "ground_state": {"method": "r²SCAN", "program": "dft", "energy_above_hull_meV_per_atom": 19, "magnetic_order": "antiferromagnetic"}, "notes_on_the_results": {"notes": ["The plasma frequency is 3.52 eV in the ab plane and 1.79 along c, with a root mean square of 3.05. On their own k-mesh, these sums have 0.62 states per eV and atom at the Fermi level.", "The resistivity times λ is 22.2 × 10⁻¹⁶ Ω m² in the ab plane and 50.4 along c, with a harmonic mean of 27.2.", "The remaining notes are on the crystal's structure and ground state.", "Only some starts reach its moments, and DFT often gives such a metal moments that the real one lacks, so this one's may not be real."]}, "run_times": {"this_property": ["r²SCAN single point with band energies, 7 runs (10 atoms, 361 k-points, spin-polarised): from 17 s (bands at 30 k-points) to 54 s (bands at 512 k-points) on 16 vCPUs (AMD EPYC), summing to 4.9 min.", "BoltzTraP2, band interpolation and Boltzmann transport, 4 runs (10 atoms, 14 bands): from 7 s (30 irreducible k-points) to 9 s (512 irreducible k-points) on 4 vCPUs (Intel Xeon), summing to 33 s.", "Together these used 81 vCPU-minutes."]}}